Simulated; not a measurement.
{"formula": "GaTaO4", "space_group": "P2/c", "property": "point defect", "of": {"defect": "Ta vacancy"}, "method": {"name": "HSE06 supercell at one k-point, with the atoms relaxed from where r²SCAN left them after a search in PBEsol, and corrected for its size, with r²SCAN's changes of energy in a larger supercell of 192 atoms", "program": "VASP 6.6.1, with our DFT code for the band gap and the permittivities, and pydefect 0.10.1 for the correction", "known_error": "This sort of defect wasn't checked systematically, but donors' levels deeper than 0.1 eV were 0.3 eV from measured ones on average, and anion vacancies' 0.5 eV; it binds localised holes less deeply than our study in r²SCAN, by up to 2 eV in the widest gaps; those tests had no larger supercell and no relaxation in the hybrid."}, "notes": ["Charges from +3 to −5 were calculated, in a supercell of 96 atoms whose images lie 10.7 Å apart. There, at one mean-value k-point, away from Γ, VASP relaxed 81 defect structures with PBEsol, and then, with r²SCAN, the best at each charge that the defect held. A relaxation stops, often at its first step in the second functional, once it is predicted to gain under 4 meV more in the first or 8 meV in the second, and that gain is counted. One that runs out of steps may have up to 50 meV left. The size correction (after Kumagai and Oba) uses a static permittivity of 19 to 26 by axis.", "Only the nearest neighbours are listed, so longer bonds may be left out.", "In such a compound of Ta, HSE06's gap may be too wide as well as too narrow, and the levels' depths err with it.", "The remaining notes are on the crystal's structure and ground state.", "In a wide-gap oxide of Ti, V, Nb, Ta, Mo or W, the gap in r²SCAN is typically 0 to 15% below the measured edge of absorption, by our tests."], "caution": "Some of these results are doubtful; see the notes after them.", "structure": {"cell": {"a": 4.595, "b": 5.574, "c": 4.966, "beta": 90.53}, "sites": [["Ga", "2e", 0, 0.1617, 0.25], ["Ta", "2f", 0.5, 0.6797, 0.25], ["O", "4g", 0.229, 0.1139, 0.9206], ["O", "4g", 0.2718, 0.386, 0.4194]], "relaxed_in": "r²SCAN", "starting_structure": "a calculated one from the Materials Cloud three-dimensional crystals database, as copied in the data set Massive Atomic Diversity"}, "values": {"host_band_gap_eV": 5.18, "stable_charges": null, "transition_levels": [{"charges": "+3/+2", "above_valence_band_eV": 1.08, "below_conduction_band_eV": 4.11}, {"charges": "+2/0", "above_valence_band_eV": null, "below_conduction_band_eV": null}, {"charges": "0/-1", "above_valence_band_eV": 2.1, "below_conduction_band_eV": 3.08}, {"charges": "-1/-5", "above_valence_band_eV": 2.63, "below_conduction_band_eV": 2.55}]}, "ground_state": {"method": "r²SCAN", "program": "our DFT code", "energy_above_hull_meV_per_atom": 0, "magnetic_order": "none"}, "notes_on_the_results": {"notes": ["VASP then relaxed the perfect cell and ten of the defect's structures in HSE06, on the same lattice. The perfect cell's atoms moved by up to 0.01 Å, which gained 0.06 eV, and the defect's structures were given the same moves beforehand. The valence-band top is the perfect cell's highest level, moved by r²SCAN's step from its k-point to the true top. The gap of 5.18 eV is HSE06's by our DFT code on r²SCAN's structure, plus the 0.04 eV by which relaxing widened it at the cell's k-point. These values leave out spin–orbit coupling, which hardly changes the ground state's gap.", "At a charge of +1 it was run only without spin, between two states that have spin. So a lower state there may have been missed, and the level that skips it isn't settled.", "With r²SCAN, VASP also relaxed the states that are stable or nearly so in a larger supercell, of 192 atoms whose images lie 13.5 Å apart, and corrected them likewise. That changed their energies by +0.13 eV at +3, +0.01 eV at +2, +0.08 eV at +1, +0.06 eV at 0, +0.02 eV at −1, +0.10 eV at −2, +0.06 eV at −3, +0.08 eV at −4 and +0.17 eV at −5. HSE06 wasn't run in that cell, and its energies at those charges are given the same changes. A still larger cell might move a level by up to as much again, either way.", "As the Fermi level rises through the gap, the defect's charge seems to go from +3 to +2, then 0, then −1, then −5. (+3/+2) lies 1.08 eV above the valence-band top and 4.11 eV below the conduction-band bottom. (+2/0) isn't settled, and came out 1.34 eV above the valence-band top and 3.84 eV below the conduction-band bottom. It takes more than one electron at once, but there the charge +1 lies 0.08 eV higher, so near that a negative U isn't shown. (0/−1) lies 2.10 eV above the valence-band top and 3.08 eV below the conduction-band bottom. (−1/−5) lies 2.63 eV above the valence-band top and 2.55 eV below the conduction-band bottom. It takes more than one electron at once (negative U), and there the charge −2 lies 0.52 eV higher, −3 lies 0.45 eV higher and −4 lies 0.15 eV higher.", "Counting from the valence-band top, the study from r²SCAN's energies, in HSE06's gap of 5.14 eV on r²SCAN's structure, has (+3/+2) at 0.98 eV; (+2/0) at 1.26 eV; (0/−1) at 2.04 eV; (−1/−4) at 2.49 eV; (−4/−5) at 2.73 eV. That study's energy at a charge of −4 isn't plain r²SCAN's, whose self-interaction tends to spread a carrier. The trapped hole's energy is taken from its orbital, as calculated in the same structure without that carrier.", "At a charge of −5, its 6 nearest O (at first 1.90 to 2.12 Å away) move by 0.1 to 0.5 Å outwards. At a charge of −1, one O atom nearby moves 2.0 Å, into the empty site, and then has 2 O at 1.43 Å. At a charge of 0, with one unpaired electron and 91% of the atoms' spin on two O, one O atom nearby moves 1.9 Å, into the empty site, and then has 2 O at 1.29 to 1.40 Å. At a charge of +2, with one unpaired electron and 66% of the atoms' spin on one O, one O atom nearby moves 1.8 Å, into the empty site, and then has 2 O at 1.42 to 1.45 Å, while one other O atom moves 1.4 Å, and 5 atoms have between them formed 3 O–O bonds of 1.32 to 1.45 Å. At a charge of +3, one O atom nearby moves 1.8 Å, into the empty site, and then has 2 O at 1.43 Å, while one other O atom moves 1.7 Å, and 6 atoms have between them formed 4 O–O bonds of 1.35 to 1.52 Å.", "At a charge of +1 it can rearrange, but the best such structure that was found misses being stable by 0.08 eV where it comes nearest: one O atom nearby moves 1.3 Å towards the site, and then has 2 O at 1.36 to 1.46 Å, while one other O atom moves 1.3 Å towards the site, and 4 atoms have between them formed 3 O–O bonds of 1.36 to 1.46 Å.", "The defect's own relaxation in HSE06 gained 0.15 eV at +3, 0.06 eV at +2, 0.06 eV at +1, 0.05 eV at 0, 0.07 eV at −1, 0.04 eV at −2, 0.02 eV at −3, 0.05 eV at −4 and 0.04 eV at −5. With self-interaction taken out, the study in r²SCAN traps a hole 2.73 eV from the valence-band top, at a charge of −4. Methods can differ by half an eV or more on such a carrier, even on one structure.", "The following capture's numbers are only for information, and aren't settled, since one of its two states isn't counted as stable. At a charge of −4 the defect can capture an electron from the conduction-band bottom, which frees 2.70 eV. The atoms then move, by 5.9 amu^½ Å in mass-weighted distance, and give 1.89 eV to phonons, so the emission peaks at 0.81 eV. Of that relaxation, 0.55 eV is the correction for the cell's size, mostly for the ions' polarisation beyond it. The motion and its forces are only those within the cell. By the forces that set off that motion, the phonons' mean energy is 53 meV, and so the Huang–Rhys factor is 36. That makes the band 0.74 eV wide at half its height in the cold, and 0.85 eV at 300 K. The two states' parabolas cross 0.09 eV up, which is the classical barrier to capture without light. Any error in HSE06's gap passes into these energies. This capture is at the level (−4/−5), 2.48 eV above the valence-band top and 2.70 eV below the conduction-band bottom. That isn't among the levels above, since the state at a charge of −4 misses being stable by 0.15 eV where it comes nearest. In that state, with one unpaired electron and 86% of the atoms' spin on one O, its 6 nearest O (at first 1.90 to 2.12 Å away) move by 0.1 to 0.5 Å outwards.", "At a charge of −3 or above, the vacancy's holes can bond the anions around it in many ways. So further starting structures brought those anions together, or moved one towards the empty site. The most promising new structures, if any, were also relaxed in r²SCAN, and count where it finds them clearly lower. A still lower one isn't ruled out. At a charge of −5 the correction for the cell's size is 3.0 eV. It takes the charge as a point, and hasn't been tested here at so high a charge, so what rests on that state is less sure than usual.", "The study in r²SCAN has these doubts, which the hybrid hasn't tested. With the Fermi level at the conduction-band bottom, Ga on Ta's site and a distant vacancy of Ga together cost 2.5 eV less, so there this vacancy may turn into such a pair."]}, "run_times": {"this_property": ["Our DFT code, r²SCAN single point (12 atoms, 72 k-points): 7 s on 4 vCPUs (Intel Xeon 6975P-C).", "Our DFT code, HSE06 single point with band energies (12 atoms, 48 k-points, bands at 11 k-points): 92 s on 16 vCPUs (AMD EPYC).", "Our DFT code, r²SCAN single point with band energies (12 atoms, 160 k-points, bands at 4 k-points): 10 s on 4 vCPUs (AMD EPYC).", "Our DFT code, r²SCAN DFPT Γ-point phonons, permittivity and Born charges with their ground state (12 atoms, 72 k-points, further k-points of its own for the field's response): 22 s on 16 vCPUs (AMD EPYC).", "pydefect, finite-size charge corrections, 120 runs: 2 to 5 s each on 4 vCPUs, summing to 4.6 min.", "Its runs, timed or not, include those on the perfect crystal, and the semilocal search for the defect's structures."]}}